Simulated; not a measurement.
{"molecule": "Sc(NH2)(OiPr)2", "what": "How amidodiisopropoxoscandium ionises, takes up an electron and breaks into ions, in the gas", "formula": "C6H16NO2Sc", "ligands": {"NH2": "amido", "OiPr": "isopropoxo"}, "about": "Each species is calculated as one molecule in vacuum, in its lowest form found. Molecules are chosen to fill series, and some have never been made.", "series": ["The ions of M(NH2)(OiPr)2, in the gas", "The ions of Sc(OiPr)2X, in the gas", "The ions of Sc(NH2)X2, in the gas", "Ions by the loss of NH2 from M(NH2)(OiPr)2, in the gas", "Ions by the loss of X from Sc(OiPr)2X, in the gas", "Ions by the loss of NH2 from Sc(NH2)X2, in the gas", "Ions by the loss of OiPr from M(NH2)(OiPr)2, in the gas", "Ions by the loss of OiPr from Sc(OiPr)2X, in the gas", "Ions by the loss of X from Sc(NH2)X2, in the gas"], "method": {"program": "PySCF 2.15.1, with density fitting. Our own code converges most of its orbitals, by direct minimisation, moves the atoms, and does some of its sums in a faster order.", "structures": "Relaxed in ωB97X-D3(BJ) and def2-TZVP (def2-SVP on C and H past 12 atoms), with core potentials beyond Kr, and with diffuse s and p functions for an anion. Differences of its forces gave the harmonic vibrations. Hirshfeld's charges and spins rest on spherical, spin-restricted Hartree–Fock atoms in their ground configurations, with fractional fillings.", "search": "A neutral's shapes, conformers and spins were searched with the learned potential OrbMol-v2, and then with DFT. Each ion was relaxed in its likely spins, first in def2-SVP, from the neutral's structure, from forms that the potential proposed and, with up to 8 atoms, from stretched and bent ones. It's the lowest form that any start reached, even if its bonds changed. Other isomers weren't searched for, and may lie lower.", "energies": "Differences of single points on those structures, with all electrons and scalar relativity (X2C), in x2c-TZVPPall with diffuse s, p and d functions (on H, x2c-TZVPall with a diffuse s). Each electronic state is the lowest found in ωB97X-D3(BJ), and the other methods start from it. Open shells are unrestricted, and so is a singlet where that was found to lower it. The main method is ωB97M-V, whose VV10 term is added after convergence, and B2GP-PLYP is a double hybrid. Each species has the spin that is lowest in ωB97M-V, unless all three other functionals put another lower. PBE0, and r²SCAN more so, tend to spread a hole or an extra electron too widely, which makes such ions too stable. An anion counts only if it holds its electron, in ωB97M-V and at its own structure, since the energy of one that doesn't depends on the basis.", "shared_terms": "Every method's value includes the same spin–orbit shift, from two-component X2C with Boettger's screening, in a split-valence basis, with 30% exact and 70% non-collinear Slater exchange, whose spin part is scaled where a transition metal's spin would otherwise change. In tests that scaling itself lowered a state by up to 0.14 eV (2% of an ionisation energy), and which states had it isn't recorded. The shift can also miss much of a degenerate level's lowering, which matters most in small radicals of heavy metals. Adiabatic values and thresholds are for 0 K, with the same unscaled zero-point energies. Vertical ones have none. An affinity is positive where the anion lies below the neutral.", "neutrals_whose_search_was_refined_in_PBE0-D3(BJ)_in_dft": ["Sc(NH2)(OiPr)2", "Sc(OiPr)2", "NH2", "OiPr"]}, "checks_against_measurements": ["On 24 measured vertical ionisation energies of transition metals' compounds (d⁰ and d¹⁰ halides and oxides, metallocenes and two carbonyls), ωB97M-V is off by a mean of 0.22 eV (2.3%), which passes the limit of 5% that was set beforehand, as do its trends. It had no case like this one, so this counts as unchecked.", "On 23 measured adiabatic ionisation energies of transition metals' compounds (small oxides, carbonyls, Cp compounds and three monofluorides), ωB97M-V is off by a mean of 0.22 eV (2.9%), which passes the limit of 5% that was set beforehand, as do its trends. It had no case like this one, so this counts as unchecked.", "On 36 measured adiabatic electron affinities of transition metals' compounds (mostly oxides and carbonyls, with only two halides), ωB97M-V is off by a mean of 0.20 eV (9.8%), which passes the limit of 12% that was set beforehand, as do its trends. It had no case like this one, so this counts as unchecked.", "On 14 measured vertical detachment energies (two thirds of them of metal halides' closed-shell anions), ωB97M-V is off by a mean of 0.13 eV (2.7%), but that is too few to judge. It gave no value for 1 more. Its mean signed error is -2.0%, and its largest is 0.22 eV. Its differences between related molecules are 17% off, and 5 of the 5 that are clearly not zero have the right sign. The other methods' mean errors are PBE0-D3(BJ) 11.1% on 14, r²SCAN-D4 15.0% on 14, B2GP-PLYP-D3(BJ) 5.4% on 14, CCSD(T) 1.2% on 14.", "On 16 measured thresholds of dissociative ionisation (of halomethanes, three hydrides and three carbonyls), ωB97M-V is off by a mean of 0.25 eV (2.1%), which passes the limit of 3% that was set beforehand, as do its trends. It had no case like this one, so this counts as unchecked.", "Vertical affinities and the other thresholds have no check of their own."], "check_of_the_search": "120 of these molecules, of up to 25 atoms, were drawn at random and calculated again from other starts, with twice the search. Of 63 main-group ones, 59 kept their ionisation energies and adiabatic affinity within 0.05 eV (about 0.5% of an ionisation energy), and in 1 a value changed by over 0.2 eV or only one search found the ion. Of 57 with a transition metal, 54 kept their ionisation energies and adiabatic affinity within 0.05 eV (about 0.5% of an ionisation energy), and in none a value changed by over 0.2 eV or only one search found the ion.", "check_in_a_second_code": "Psi4 1.11 repeated ωB97M-V's single points for 56 small molecules drawn at random, from its own first guess and with no search for the electronic state. Of 99 adiabatic ionisation energies and affinities, 88 agree within 0.02 eV (about 0.2% of an ionisation energy, or 1% of an affinity), and 9 differ by over 0.1 eV. In 8 of those Psi4's total energies are the higher, as they would be if it stopped in a higher state. The median difference is 0.3 meV. ", "ionisation": {"vertical_ionisation_energy": {"eV": {"ωB97M-V": 8.86, "PBE0-D3(BJ)": 8.58, "r²SCAN-D4": 8.25, "B2GP-PLYP-D3(BJ)": 8.76}, "agreement": "They agree on its sign, and span 0.61 eV (7% of ωB97M-V's).", "of_which_eV": {"spin–orbit": 0.0}}, "adiabatic_ionisation_energy": {"eV": {"ωB97M-V": 8.16, "PBE0-D3(BJ)": 8.02, "r²SCAN-D4": 7.91, "B2GP-PLYP-D3(BJ)": 8.09}, "agreement": "They agree on its sign, and span 0.25 eV (3% of ωB97M-V's).", "of_which_eV": {"zero-point": -0.01, "spin–orbit": 0.0}}, "the_ion's_relaxation_from_the_neutral's_structure_in_ωB97M-V_eV": -0.68, "the_orbital_that_is_emptied_in_ωB97M-V": {"percent_on": {"N 2p": 88, "Sc 3d": 9}, "rms_radius_Å": 1.2, "without_that_electron_it_is_a": "doublet"}}, "attachment": {"adiabatic_electron_affinity": {"eV": {"ωB97M-V": 0.15, "PBE0-D3(BJ)": 0.3, "r²SCAN-D4": 0.36, "B2GP-PLYP-D3(BJ)": 0.21}, "agreement": "They agree on its sign, and span 0.21 eV (140% of ωB97M-V's).", "of_which_eV": {"zero-point": 0.08, "spin–orbit": 0.0}}, "anion's_vertical_detachment_energy": {"eV": {"ωB97M-V": 0.35, "PBE0-D3(BJ)": 0.5, "r²SCAN-D4": 0.51, "B2GP-PLYP-D3(BJ)": 0.42}, "agreement": "They agree on its sign, and span 0.16 eV (46% of ωB97M-V's).", "of_which_eV": {"spin–orbit": 0.0}}, "the_extra_electron's_orbital_in_the_relaxed_anion_in_ωB97M-V": {"percent_on": {"Sc 4s": 38, "Sc 3d": 29, "beyond the free atoms' filled and partly filled shells": 30}, "rms_radius_Å": 2.7, "without_that_electron_it_is_a": "singlet"}, "notes": ["At the neutral's structure, Sc(NH2)(OiPr)2⁻ isn't bound in these calculations, so no vertical affinity is given."]}, "breaking": {"a_threshold_is": "The least energy that an electron has to bring, for two parts at rest in their lowest forms. An ion can appear later than that, since no barrier or rate of breaking is calculated, and attachment happens only at the molecule's resonances, which aren't calculated either. A negative threshold means that the step gives out energy. To break a bond into neutrals or an ion pair, an electron usually has to excite the molecule first, which can take several eV more than the energy given. Only the breaks that are listed were calculated, and another, such as one within a ligand or the loss of H2 or HX, may need less.", "breaks": [{"parts": [{"species": "Sc(OiPr)2", "name": "diisopropoxoscandium", "spins": {"Sc(OiPr)2": "doublet", "Sc(OiPr)2⁺": "singlet", "Sc(OiPr)2⁻": "singlet"}, "in_ωB97M-V_eV": {"adiabatic ionisation energy": 5.52, "adiabatic electron affinity": 0.69}}, {"species": "NH2", "name": "amino radical", "spins": {"NH2": "doublet", "NH2⁺": "triplet", "NH2⁻": "singlet"}, "in_ωB97M-V_eV": {"adiabatic ionisation energy": 11.11, "adiabatic electron affinity": 0.67}}], "thresholds": [{"bond dissociation energy at 0 K": "Sc(NH2)(OiPr)2 → Sc(OiPr)2 + NH2", "eV": {"ωB97M-V": 4.25, "PBE0-D3(BJ)": 4.09, "r²SCAN-D4": 4.04, "B2GP-PLYP-D3(BJ)": 4.22}, "agreement": "They agree on its sign, and span 0.21 eV (5% of ωB97M-V's).", "of_which_eV": {"zero-point": -0.15, "spin–orbit": 0.0}}, {"dissociative ionisation": "e⁻ + Sc(NH2)(OiPr)2 → Sc(OiPr)2⁺ + NH2 + 2 e⁻", "eV": {"ωB97M-V": 9.77, "PBE0-D3(BJ)": 9.61, "r²SCAN-D4": 9.48, "B2GP-PLYP-D3(BJ)": 9.75}, "agreement": "They agree on its sign, and span 0.29 eV (3% of ωB97M-V's).", "of_which_eV": {"zero-point": -0.12, "spin–orbit": 0.0}, "dissociation_energy_of_Sc(NH2)(OiPr)2⁺_into_these_in_ωB97M-V_eV": 1.6}, {"dissociative ionisation": "e⁻ + Sc(NH2)(OiPr)2 → Sc(OiPr)2 + NH2⁺ + 2 e⁻", "eV": {"ωB97M-V": 15.36, "PBE0-D3(BJ)": 15.18, "r²SCAN-D4": 15.13, "B2GP-PLYP-D3(BJ)": 15.3}, "agreement": "They agree on its sign, and span 0.23 eV (1% of ωB97M-V's).", "of_which_eV": {"zero-point": -0.21, "spin–orbit": 0.0}, "dissociation_energy_of_Sc(NH2)(OiPr)2⁺_into_these_in_ωB97M-V_eV": 7.2}, {"dissociative attachment": "e⁻ + Sc(NH2)(OiPr)2 → Sc(OiPr)2⁻ + NH2", "eV": {"ωB97M-V": 3.56, "PBE0-D3(BJ)": 3.51, "r²SCAN-D4": 3.54, "B2GP-PLYP-D3(BJ)": 3.58}, "agreement": "They agree on its sign, and span 0.07 eV (2% of ωB97M-V's).", "of_which_eV": {"zero-point": -0.19, "spin–orbit": 0.0}, "dissociation_energy_of_Sc(NH2)(OiPr)2⁻_into_these_in_ωB97M-V_eV": 3.71}, {"dissociative attachment": "e⁻ + Sc(NH2)(OiPr)2 → Sc(OiPr)2 + NH2⁻", "eV": {"ωB97M-V": 3.58, "PBE0-D3(BJ)": 3.55, "r²SCAN-D4": 3.51, "B2GP-PLYP-D3(BJ)": 3.58}, "agreement": "They agree on its sign, and span 0.07 eV (2% of ωB97M-V's).", "of_which_eV": {"zero-point": -0.16, "spin–orbit": 0.0}, "dissociation_energy_of_Sc(NH2)(OiPr)2⁻_into_these_in_ωB97M-V_eV": 3.73}, {"ion pair": "e⁻ + Sc(NH2)(OiPr)2 → Sc(OiPr)2⁺ + NH2⁻ + e⁻", "eV": {"ωB97M-V": 9.1, "PBE0-D3(BJ)": 9.07, "r²SCAN-D4": 8.95, "B2GP-PLYP-D3(BJ)": 9.1}, "agreement": "They agree on its sign, and span 0.15 eV (2% of ωB97M-V's).", "of_which_eV": {"zero-point": -0.13, "spin–orbit": 0.0}}]}, {"parts": [{"species": "Sc(NH2)(OiPr)", "name": "amido(isopropoxo)scandium", "spins": {"Sc(NH2)(OiPr)": "doublet", "Sc(NH2)(OiPr)⁺": "singlet", "Sc(NH2)(OiPr)⁻": "singlet"}, "in_ωB97M-V_eV": {"adiabatic ionisation energy": 5.58, "adiabatic electron affinity": 0.67}}, {"species": "OiPr", "name": "isopropoxyl radical", "spins": {"OiPr": "doublet", "OiPr⁺": "singlet", "OiPr⁻": "singlet"}, "in_ωB97M-V_eV": {"adiabatic ionisation energy, to OiPr⁺ (rearranged)": 5.56, "adiabatic electron affinity": 1.72}, "notes": ["OiPr⁺ has 1 stretched or broken C–H bond (1.89 Å) and 1 new O–H contact at a bonding distance (0.98 Å).", "In the search's def2-SVP, the lowest form with the neutral's bonds is a triplet 4.2 eV higher, which may not be a minimum."]}], "thresholds": [{"bond dissociation energy at 0 K": "Sc(NH2)(OiPr)2 → Sc(NH2)(OiPr) + OiPr", "eV": {"ωB97M-V": 5.07, "PBE0-D3(BJ)": 4.88, "r²SCAN-D4": 4.9, "B2GP-PLYP-D3(BJ)": 5.17}, "agreement": "They agree on its sign, and span 0.29 eV (6% of ωB97M-V's).", "of_which_eV": {"zero-point": -0.11, "spin–orbit": 0.0}}, {"dissociative ionisation": "e⁻ + Sc(NH2)(OiPr)2 → Sc(NH2)(OiPr)⁺ + OiPr + 2 e⁻", "eV": {"ωB97M-V": 10.65, "PBE0-D3(BJ)": 10.48, "r²SCAN-D4": 10.39, "B2GP-PLYP-D3(BJ)": 10.81}, "agreement": "They agree on its sign, and span 0.42 eV (4% of ωB97M-V's).", "of_which_eV": {"zero-point": -0.07, "spin–orbit": 0.0}, "dissociation_energy_of_Sc(NH2)(OiPr)2⁺_into_these_in_ωB97M-V_eV": 2.49}, {"dissociative ionisation": "e⁻ + Sc(NH2)(OiPr)2 → Sc(NH2)(OiPr) + OiPr⁺ (rearranged) + 2 e⁻", "eV": {"ωB97M-V": 10.63, "PBE0-D3(BJ)": 10.53, "r²SCAN-D4": 10.58, "B2GP-PLYP-D3(BJ)": 10.76}, "agreement": "They agree on its sign, and span 0.23 eV (2% of ωB97M-V's).", "of_which_eV": {"zero-point": -0.06, "spin–orbit": 0.0}, "dissociation_energy_of_Sc(NH2)(OiPr)2⁺_into_these_in_ωB97M-V_eV": 2.47}, {"dissociative attachment": "e⁻ + Sc(NH2)(OiPr)2 → Sc(NH2)(OiPr)⁻ + OiPr", "eV": {"ωB97M-V": 4.4, "PBE0-D3(BJ)": 4.32, "r²SCAN-D4": 4.4, "B2GP-PLYP-D3(BJ)": 4.53}, "agreement": "They agree on its sign, and span 0.21 eV (5% of ωB97M-V's).", "of_which_eV": {"zero-point": -0.16, "spin–orbit": 0.0}, "dissociation_energy_of_Sc(NH2)(OiPr)2⁻_into_these_in_ωB97M-V_eV": 4.55}, {"dissociative attachment": "e⁻ + Sc(NH2)(OiPr)2 → Sc(NH2)(OiPr) + OiPr⁻", "eV": {"ωB97M-V": 3.35, "PBE0-D3(BJ)": 3.25, "r²SCAN-D4": 3.23, "B2GP-PLYP-D3(BJ)": 3.4}, "agreement": "They agree on its sign, and span 0.17 eV (5% of ωB97M-V's).", "of_which_eV": {"zero-point": -0.16, "spin–orbit": 0.0}, "dissociation_energy_of_Sc(NH2)(OiPr)2⁻_into_these_in_ωB97M-V_eV": 3.5}, {"ion pair": "e⁻ + Sc(NH2)(OiPr)2 → Sc(NH2)(OiPr)⁺ + OiPr⁻ + e⁻", "eV": {"ωB97M-V": 8.93, "PBE0-D3(BJ)": 8.85, "r²SCAN-D4": 8.72, "B2GP-PLYP-D3(BJ)": 9.03}, "agreement": "They agree on its sign, and span 0.31 eV (3% of ωB97M-V's).", "of_which_eV": {"zero-point": -0.13, "spin–orbit": 0.0}}]}], "notes": ["In ωB97M-V the lowest dissociative ionisation here is e⁻ + Sc(NH2)(OiPr)2 → Sc(OiPr)2⁺ + NH2 + 2 e⁻, at 9.77 eV. It's the lowest in the other methods too.", "In ωB97M-V the lowest dissociative attachment here is e⁻ + Sc(NH2)(OiPr)2 → Sc(NH2)(OiPr) + OiPr⁻, at 3.35 eV. It's the lowest in the other methods too."]}, "structures": [{"species": "Sc(NH2)(OiPr)2", "spin": "singlet", "in_ωB97X-D3(BJ)": {"parts": [{"part": "Sc", "count": 1, "Hirshfeld_charge_e": 0.76}, {"part": "NH2", "count": 1, "distances_Å": {"Sc–N": 2.003}, "Hirshfeld_charge_e": -0.25}, {"part": "OiPr", "count": 2, "distances_Å": {"Sc–O": 1.877}, "Hirshfeld_charge_e": -0.25}], "angles_degrees": {"N–Sc–O": [119], "O–Sc–O": [122]}, "zero_point_energy_eV": 6.025, "atoms_Å": "Sc 0.000 0.000 0.000; N -0.175 -1.272 -1.538; H -0.336 -2.270 -1.477; H -0.117 -1.037 -2.522; C 1.855 3.405 0.565; C 0.533 3.190 -0.169; C -0.644 3.806 0.586; O 0.311 1.816 -0.360; H 2.075 4.478 0.688; H 2.684 2.944 0.005; H 1.811 2.943 1.566; H 0.602 3.671 -1.164; H -0.514 4.893 0.712; H -1.584 3.631 0.040; H -0.733 3.349 1.586; C -0.564 0.633 3.729; C -0.177 -0.728 3.152; C 1.177 -1.204 3.672; O -0.154 -0.666 1.749; H -1.538 0.958 3.331; H -0.634 0.598 4.829; H 0.192 1.388 3.454; H -0.946 -1.467 3.452; H 1.169 -1.307 4.770; H 1.436 -2.179 3.233; H 1.963 -0.480 3.398"}}, {"species": "Sc(NH2)(OiPr)2⁺", "spin": "doublet", "⟨S²⟩_in_ωB97M-V": 0.75, "starts_relaxed": {"by the learned potential": 38, "by DFT": 3}, "in_ωB97X-D3(BJ)": {"parts": [{"part": "Sc", "count": 1, "Hirshfeld_charge_e": 0.91, "Hirshfeld_spin": 0.04}, {"part": "NH2", "count": 1, "distances_Å": {"Sc–N": 2.311}, "Hirshfeld_charge_e": 0.33, "Hirshfeld_spin": 0.95}, {"part": "OiPr", "count": 2, "distances_Å": {"Sc–O": 1.811}, "Hirshfeld_charge_e": -0.12, "Hirshfeld_spin": 0.0}], "angles_degrees": {"N–Sc–O": [109, 110], "O–Sc–O": [122]}, "zero_point_energy_eV": 6.013, "atoms_Å": "Sc 0.000 0.000 0.000; N -1.405 -0.989 -1.545; H -1.942 -1.853 -1.419; H -1.682 -0.587 -2.446; C 1.199 3.567 0.822; C 0.110 3.193 -0.173; C -1.278 3.639 0.266; O 0.109 1.772 -0.356; H 1.253 4.660 0.940; H 2.184 3.214 0.478; H 0.986 3.126 1.809; H 0.344 3.632 -1.158; H -1.316 4.734 0.368; H -2.038 3.340 -0.472; H -1.534 3.193 1.241; C -1.310 0.673 3.474; C -0.666 -0.644 3.064; C 0.621 -0.940 3.819; O -0.388 -0.614 1.659; H -2.227 0.860 2.893; H -1.581 0.654 4.541; H -0.611 1.510 3.313; H -1.381 -1.469 3.222; H 0.422 -1.023 4.898; H 1.067 -1.887 3.480; H 1.352 -0.128 3.668"}}, {"species": "Sc(NH2)(OiPr)2⁻", "spin": "doublet", "⟨S²⟩_in_ωB97M-V": 0.75, "starts_relaxed": {"by the learned potential": 38, "by DFT": 3}, "in_ωB97X-D3(BJ)": {"parts": [{"part": "Sc", "count": 1, "Hirshfeld_charge_e": 0.14, "Hirshfeld_spin": 0.9}, {"part": "NH2", "count": 1, "distances_Å": {"Sc–N": 2.049}, "Hirshfeld_charge_e": -0.35, "Hirshfeld_spin": 0.02}, {"part": "OiPr", "count": 2, "distances_Å": {"Sc–O": 1.92}, "Hirshfeld_charge_e": -0.4, "Hirshfeld_spin": 0.04}], "angles_degrees": {"N–Sc–O": [111, 112], "O–Sc–O": [116]}, "zero_point_energy_eV": 5.946, "atoms_Å": "Sc 0.000 0.000 0.000; N -1.367 -0.760 -1.323; H -1.896 -1.616 -1.207; H -1.590 -0.385 -2.237; C 1.175 3.794 0.912; C 0.108 3.279 -0.061; C -1.296 3.711 0.379; O 0.178 1.903 -0.181; H 1.166 4.896 0.982; H 2.173 3.467 0.580; H 0.998 3.374 1.916; H 0.307 3.747 -1.052; H -1.390 4.810 0.427; H -2.046 3.321 -0.327; H -1.519 3.293 1.376; C -0.954 0.832 3.580; C -0.623 -0.598 3.137; C 0.551 -1.168 3.941; O -0.350 -0.642 1.782; H -1.806 1.218 2.998; H -1.207 0.882 4.654; H -0.089 1.490 3.389; H -1.515 -1.230 3.356; H 0.331 -1.191 5.023; H 0.775 -2.192 3.603; H 1.452 -0.555 3.773"}}], "run_times": ["ωB97X-D3(BJ) relaxations of a neutral species, with its vibrations, and its single points in four functionals and with spin–orbit coupling, and its ions at that structure, its Hartree–Fock orbitals and its dipole in small fields, in PySCF (26 atoms): 1,254 s on 16 vCPUs (Intel Xeon).", "search over the ions' shapes, conformers and spins, with the learned potential OrbMol-v2, 5 runs (3 to 26 atoms): 16 to 151 s each on 4 vCPUs (AMD EPYC).", "ωB97X-D3(BJ) relaxations of a cation, with its vibrations, and its single points in four functionals and with spin–orbit coupling, in PySCF (26 atoms): 1,853 s on 16 vCPUs (Intel Xeon).", "ωB97X-D3(BJ) relaxations of an anion, with its vibrations, and its single points in four functionals and with spin–orbit coupling, in PySCF (26 atoms): 1,936 s on 16 vCPUs (Intel Xeon).", "ωB97X-D3(BJ) relaxations of a neutral species, with its vibrations, and its single points in four functionals and with spin–orbit coupling, and its ions at that structure, its Hartree–Fock orbitals and its dipole in small fields, in PySCF, 2 runs (15 to 23 atoms): 1,290 to 2,503 s each on 8 vCPUs (AMD EPYC).", "ωB97X-D3(BJ) relaxations of a cation, with its vibrations, and its single points in four functionals and with spin–orbit coupling, in PySCF, 2 runs (15 to 23 atoms): 560 to 1,317 s each on 8 vCPUs (AMD EPYC, Intel Xeon).", "ωB97X-D3(BJ) relaxations of an anion, with its vibrations, and its single points in four functionals and with spin–orbit coupling, in PySCF, 2 runs (15 to 23 atoms): 926 to 3,340 s each on 8 vCPUs (AMD EPYC, Intel Xeon).", "ωB97X-D3(BJ) relaxations of a neutral species, with its vibrations, and its single points in four functionals and with spin–orbit coupling, and its ions at that structure, its Hartree–Fock orbitals and its dipole in small fields, in PySCF, 2 runs (3 to 11 atoms): 36 to 657 s each on 4 vCPUs (AMD EPYC).", "ωB97X-D3(BJ) relaxations of a cation, with its vibrations, and its single points in four functionals and with spin–orbit coupling, in PySCF, 2 runs (3 to 11 atoms): 22 to 291 s each on 4 vCPUs (AMD EPYC).", "ωB97X-D3(BJ) relaxations of an anion, with its vibrations, and its single points in four functionals and with spin–orbit coupling, in PySCF, 2 runs (3 to 11 atoms): 26 to 451 s each on 4 vCPUs (AMD EPYC).", "search over shapes, conformers and spins, with the learned potential OrbMol-v2 (15 atoms): 43 s on 4 vCPUs (AMD EPYC)."]}